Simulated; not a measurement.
{"title": "H₂O breaking the Ge–Ge back bond of (*Ge)₃Ge(OH), on Ge(111), with one H on each top Ge atom", "sort": "cleavage of a back bond", "process": "chemical etching, by neutral molecules or atoms in a vacuum, with no ions, light or solvent", "equation": "(*Ge)₃Ge(OH) + H₂O(g) → (*Ge)₂Ge(OH)₂ + *GeH", "notation": "A star marks an atom that is bound to the rest of the solid, a dot a dangling bond, and (g) one molecule or atom in the gas.", "surface": "Ge(111), with one H on each top Ge atom. On the reacting Ge atom, OH took the place of H.", "molecules": ["H₂O, water"], "series": [{"series": "A molecule breaks one of a surface atom's bonds (the proton's relay: none; the surface: Ge(111), with one H on each top Ge atom; the site: 1; the bond: to *Ge (a back bond); the atom's end groups: (OH); the atom's bonds to the solid: 3)", "what_changes": "the etchant", "here": "H₂O"}, {"series": "A molecule breaks one of a surface atom's bonds (the etchant: H₂O; the surface: Ge(111), with one H on each top Ge atom; the site: 1; the bond: to *Ge (a back bond); the atom's end groups: (OH); the atom's bonds to the solid: 3)", "what_changes": "the proton's relay", "here": "none"}, {"series": "A molecule breaks one of a surface atom's bonds (the etchant: H₂O; the proton's relay: none; the surface: Ge(111), with one H on each top Ge atom; the site: 1; the bond: to *Ge (a back bond); the atom's bonds to the solid: 3)", "what_changes": "the atom's end groups", "here": "(OH)"}, {"series": "A molecule breaks one of a surface atom's bonds (the etchant: H₂O; the proton's relay: none; the atom's end groups: (OH); the atom's bonds to the solid: 3; the kind of bond: one to the solid)", "what_changes": "the surface and its site, and where an atom has unlike bonds the one that breaks", "here": "Ge(111), with one H on each top Ge atom; site 1; (*Ge)₃Ge(OH); bond to *Ge (a back bond)"}, {"series": "A molecule breaks one of a surface atom's bonds (the etchant: H₂O; the proton's relay: none; the surface: Ge(111), with one H on each top Ge atom; the site: 1; the atom's end groups at first: (OH); the kind of bond: one to the solid; the earlier steps' gas: H₂O)", "what_changes": "the number of earlier steps on that atom", "here": "0, (*Ge)₃Ge(OH), bond to *Ge (a back bond)"}], "method": {"slab": "The slab was cut from the bulk crystal, with 3 bilayers and an H-capped back. The lowest bilayer and its H are held. For this record DFT relaxed all but the 27 held atoms of the slab's 73 (Ge₅₄H₁₈O), in a periodic cell of 12.00 by 12.00 Å at 120° (1.25 nm²) that is 27.5 Å high. The cell's sides and the held atoms' places were set beforehand, with our DFT code, another plane-wave PAW code.", "dft": "Plane-wave PAW DFT in VASP 6.6.1, with a cutoff of 500 eV, a 2×2 mesh of k-points shifted from Γ by 0.5 and 0.5 of a step, Gaussian smearing of 0.01 eV and a dipole correction. Each gas is one molecule in a box, at the same cutoff. The PAW datasets are VASP's Ge_GW, Ge_d, H_GW and O_GW_new, whose projectors are applied in real space on slabs. Of an element's two, the one with the d shell as valence is for its atoms in the bonds that the search named, those that leave, those bound to N, O or F before the step, and a gas's. Structures were converged on r²SCAN+rVV10's own forces, to 0.045 eV/Å unless a doubt says otherwise, by our optimiser, in which a learned potential only chooses the next point. Each energy is then a single point from a fresh start, with its total moment held at a whole number. Where a closed shell on a slab had orbitals that polarise easily, or a narrow gap, a start with opposed moments was tried too, and a triplet if that won, if the gap was narrow or, in r²SCAN+rVV10, if one atom had filled and empty levels close together. A molecule with a small gap was tried at other total moments. Other methods began from r²SCAN+rVV10's moments, and on a slab kept an open shell's total. The lowest state is given, and that search can miss a lower one. The values in HSE06-D3(BJ), rev-vdW-DF2 and RPBE are such single points on r²SCAN+rVV10's structures, and not those methods' own minima or saddles. RPBE has no dispersion term, so can put a state that dispersion binds, as it does a large adsorbed molecule, far too high. Short launches in RPBE start each run, seed its spins, and print the charges of r²SCAN+rVV10's orbitals, which they then hold still. Their energies and forces, of which VASP can warn, aren't used. HSE06's exact exchange is on VASP's coarser grid (PRECFOCK = Fast), which by an estimate puts about 1% of such cases off by 0.02 to 0.05 eV, or over 10% of a small value.", "search": "Paths were searched with the potential PET-MAD (PET-MAD-S 1.6, learned from r²SCAN without spin), with D3(BJ) added. From 3 choices of reacting atoms it relaxed 110 poses with the bonds half made, tried to climb from 16 of them to saddles, and drove the bonds from 10 other starts, and found 24 paths, repeats included. 2 of the lowest paths were then tried in DFT. The record gives one that runs downhill from the gas if there is one, and otherwise the lowest, preferring those without side reactions. Each saddle has a negative curvature in DFT, and was followed down on both sides. A lower path, or another reaction altogether, may exist. Any barrier between the gas and the path's start wasn't searched for in DFT. Beside those counts, a second search from 36 new starts, with another learned potential, offered DFT no further path. The lowest product was also sought by a second search, from new starts.", "clusters": "A value “on a cluster” is the slab's in HSE06-D3(BJ), plus the named method's less HSE06-D3(BJ)'s on H18Ge7O2, which is cut from each structure around the reacting atoms, with H on its 13 cut bonds. A gas is its own cluster. Those runs are PySCF's, all-electron and scalar-relativistic (X2C), with density fitting and no counterpoise correction. The functionals are in x2c-TZVPPall with added diffuse functions, and the VV10 and rVV10 terms are evaluated on densities that were converged without them. Whatever the cluster leaves out, such as most of a molecule's binding by dispersion, stays the hybrid's. As a test of the cut, the change from r²SCAN+rVV10 to HSE06-D3(BJ) in the barrier differs by 0.02 eV between cluster and slab, or 1% of that value. In six steps of deposition, ωB97M-V's values on a cluster lay a mean 0.07 eV (6%) from its values on the whole slab in our DFT code, mostly binding more, and 0.19 eV (25%) for one adsorption.", "zero_point_terms": "They are harmonic, from the vibrations of 14 atoms at and around the reacting bonds, with all the others held. DFT's are from central differences of 0.03 Å, which soften the turning of an X–H, so that a free H₂'s or HF's reads up to about 200i cm⁻¹. "}, "known_errors": ["Where 17 saddles from the same search were set against experiments, mostly for small molecules on silicon and metals, r²SCAN+rVV10's energy from the gas was off by 0.38 eV on average (70% of their mean size), and too low in 16. Against seven measured activation energies of eliminations from silanes, halodisilanes and germanes in the gas, r²SCAN+rVV10 with zero-point terms was off by 0.18 eV on average (8%), and missed our mark on the changes between like reactions (0.28 eV off, or about 100% of their mean size). On those molecules ωB97M-V (7%) and CCSD(T) (5%) met our marks. The highest step of one atom's removal didn't predict the measured activation energies of eight whole etches of Si and SiO₂, and missed our mark. Three of those, all by halogens or their atoms, had a stage for which no path to a stable product was found, and the other five were off by 0.8 eV on average (about 80%). These checks, and any counts of repeated searches, are from calculations in our DFT code, another code. The quickest 26 of 28 steps that were searched afresh in both codes had the same sort of outcome, though in one a search found only a part of the path. Their r²SCAN+rVV10 barriers and other energies differed by a mean 0.018 eV (under 2%), and by at most 0.05 eV but for two reaction energies (0.13 and 0.28 eV), whose searches probably found different products. The other 2 weren't compared.", "In a random 44 steps with a whole barrier, a harder search from another seed moved that by a mean 0.04 eV (3%), and lowered no highest saddle by over 0.05 eV, but in two it found only a barrier 0.3 or 0.5 eV (5 or 48%) higher. Of eight with a partial or stray path, it lowered one by 1.05 eV (75% of those barriers' mean). Of 11 with no barrier, it gave a saddle in one. ", "Energies are electronic ones, extrapolated to no smearing, with no zero-point, thermal or entropy terms and no spin–orbit coupling. They hold for this slab and coverage, and the slab's size wasn't varied for this case."], "reacting_bonds": {"mechanism_searched": "The reacting Ge atom gains OH, and the Ge atom from which it parts gains H.", "site_and_mechanism": "directly", "bonds_to_form": ["Ge46–O74", "Ge39–H75"], "bonds_to_break": ["O74–H75", "Ge46–Ge39"]}, "outcome": "One saddle was found on the path.", "values": [{"quantity": "barrier", "definition": "The energy of the saddle less that of the adsorbed complex. The path itself starts 0.05 eV above the latter, and no barrier between those two was calculated.", "eV": {"r²SCAN+rVV10": 2.07, "HSE06-D3(BJ)": 2.26, "rev-vdW-DF2": 2.08, "RPBE": 2.34, "ωB97M-V on a cluster": 2.26}, "agreement": "The slab's 3 methods with dispersion span 0.19 eV, or 9% of r²SCAN+rVV10's value.", "zero_point_term_to_add_eV": {"r²SCAN+rVV10": -0.15}}, {"quantity": "saddle's energy from the gas", "definition": "The energy of the saddle less that of the reactants apart. It's negative where the saddle lies below the gas's level.", "eV": {"r²SCAN+rVV10": 1.67, "HSE06-D3(BJ)": 1.87, "rev-vdW-DF2": 1.7, "RPBE": 2.25, "ωB97M-V on a cluster": 1.92}, "agreement": "The slab's 3 methods with dispersion agree on the sign, and span 0.20 eV, or 12% of r²SCAN+rVV10's value. RPBE, without dispersion, has the same sign as r²SCAN+rVV10.", "zero_point_term_to_add_eV": {"r²SCAN+rVV10": -0.06}}, {"quantity": "reverse barrier", "definition": "The energy of the saddle less that of the path's end.", "eV": {"r²SCAN+rVV10": 1.07, "HSE06-D3(BJ)": 1.1, "rev-vdW-DF2": 1.02, "RPBE": 1.08, "ωB97M-V on a cluster": 1.26}, "agreement": "The slab's 3 methods with dispersion span 0.08 eV, or 7% of r²SCAN+rVV10's value.", "zero_point_term_to_add_eV": {"r²SCAN+rVV10": -0.06}}, {"quantity": "adsorption energy", "definition": "The energy of the adsorbed complex less that of the reactants apart. It's negative where the gas binds, before it reacts. Only places near the reacting sites were searched.", "eV": {"r²SCAN+rVV10": -0.4, "HSE06-D3(BJ)": -0.39, "rev-vdW-DF2": -0.38, "RPBE": -0.1, "ωB97M-V on a cluster": -0.34}, "agreement": "The slab's 3 methods with dispersion agree on the sign, and span 0.02 eV, or 5% of r²SCAN+rVV10's value. RPBE, without dispersion, has the same sign as r²SCAN+rVV10.", "zero_point_term_to_add_eV": {"r²SCAN+rVV10": 0.09}}, {"quantity": "reaction energy", "definition": "The energy of the path's end less that of the reactants apart. It's negative where the step releases energy. The product is the minimum in which this path ends, and may not be the lowest.", "eV": {"r²SCAN+rVV10": 0.6, "HSE06-D3(BJ)": 0.77, "rev-vdW-DF2": 0.68, "RPBE": 1.17, "ωB97M-V on a cluster": 0.66}, "agreement": "The slab's 3 methods with dispersion agree on the sign, and span 0.17 eV, or 28% of r²SCAN+rVV10's value. RPBE, without dispersion, has the same sign as r²SCAN+rVV10.", "zero_point_term_to_add_eV": {"r²SCAN+rVV10": 0.0}}], "rate_constants": {"about": "log₁₀ of rates in s⁻¹ over one saddle at one site, by harmonic transition-state theory. Each takes its method's energies, and r²SCAN+rVV10's quantum vibrations of the atoms that the zero-point terms cover, with those under 50 cm⁻¹ raised to that. The spread is that of the methods with dispersion. It isn't the whole error, since tunnelling, other paths, anharmonic motion and the other atoms' entropy are left out. None is given where a barrier is too low for the theory, or from a molecule that the method binds by under 3kT. They haven't been checked against measurements, and aren't rates of growth or etching.", "tables": [{"of": "From the gas over the saddle. It's for a free site and an ideal gas at 1 Torr, and holds while adsorbed molecules mostly desorb again. None is given where they would mostly fill the site.", "rates": [{"celsius": 25, "log10_per_second": {"r²SCAN+rVV10": -24.8, "HSE06-D3(BJ)": -28.1, "rev-vdW-DF2": -25.3, "RPBE": -34.5, "ωB97M-V on a cluster": -28.9}, "spread_in_decades": 4.1}, {"celsius": 250, "log10_per_second": {"r²SCAN+rVV10": -13.3, "HSE06-D3(BJ)": -15.2, "rev-vdW-DF2": -13.6, "RPBE": -18.8, "ωB97M-V on a cluster": -15.6}, "spread_in_decades": 2.3}, {"celsius": 600, "log10_per_second": {"r²SCAN+rVV10": -7.0, "HSE06-D3(BJ)": -8.1, "rev-vdW-DF2": -7.2, "RPBE": -10.3, "ωB97M-V on a cluster": -8.4}, "spread_in_decades": 1.4}]}, {"of": "From the adsorbed complex over the saddle. The molecule can desorb instead, so this doesn't rank gases by how readily they react.", "rates": [{"celsius": 25, "log10_per_second": {"r²SCAN+rVV10": -20.4, "HSE06-D3(BJ)": -23.5, "rev-vdW-DF2": -20.5, "RPBE": null, "ωB97M-V on a cluster": -23.6}, "spread_in_decades": 3.2}, {"celsius": 250, "log10_per_second": {"r²SCAN+rVV10": -6.5, "HSE06-D3(BJ)": -8.3, "rev-vdW-DF2": -6.6, "RPBE": null, "ωB97M-V on a cluster": -8.3}, "spread_in_decades": 1.8}, {"celsius": 600, "log10_per_second": {"r²SCAN+rVV10": 0.9, "HSE06-D3(BJ)": -0.2, "rev-vdW-DF2": 0.9, "RPBE": null, "ωB97M-V on a cluster": -0.2}, "spread_in_decades": 1.1}]}, {"of": "Backwards from the path's end over the saddle.", "rates": [{"celsius": 25, "log10_per_second": {"r²SCAN+rVV10": -4.8, "HSE06-D3(BJ)": -5.4, "rev-vdW-DF2": -4.1, "RPBE": -5.0, "ωB97M-V on a cluster": -8.0}, "spread_in_decades": 3.9}, {"celsius": 250, "log10_per_second": {"r²SCAN+rVV10": 2.5, "HSE06-D3(BJ)": 2.2, "rev-vdW-DF2": 3.0, "RPBE": 2.4, "ωB97M-V on a cluster": 0.7}, "spread_in_decades": 2.3}, {"celsius": 600, "log10_per_second": {"r²SCAN+rVV10": 6.5, "HSE06-D3(BJ)": 6.3, "rev-vdW-DF2": 6.7, "RPBE": 6.4, "ωB97M-V on a cluster": 5.4}, "spread_in_decades": 1.3}]}]}, "notes": ["A separate search over sites and conformers found no product of this equation alone that lies more than 0.05 eV below this path's."], "states": {"about": "All of these are r²SCAN+rVV10's, unless a key names another method. An atom's number is its place in the cell, and a bonded neighbour is any atom within about 1.3 times the sum of the covalent radii, which at a saddle can be a mere contact. Energies count from the surface before the step, with any arriving gas far away. An imaginary wavenumber is from DFT's curvature along a direction that the optimiser's model gave, so its size is roughly a lower limit. Stiff vibrations are the harmonic ones above 1300 cm⁻¹, of the atoms around the reacting bonds alone. A slab's gap and edges are those of the whole thin slab at its k-points, surface states and underside included, so they aren't the material's own. Those points omit Γ, so they can overstate even the slab's gap, and serve only to compare states. Where a molecule has no bound empty level, its LUMO is a state of its box. The dipole is the whole cell's, and is positive where its positive end is on top. Bader's charges are left out where their basins were doubtful, and on a slab with covalent bonds between like atoms, where their signs can mislead. Hirshfeld's are on another scale, and are usually several times smaller. ", "in_order": [{"state": "the surface before the step", "is": "a minimum", "lengths_Å": {"Ge46–Ge39": 2.43}, "stiff_vibrations_per_cm": [2074, 2077, 3785], "bonded_neighbours_Å": {"Ge39": "Ge46 2.43, Ge54 2.44, Ge48 2.44, Ge30 2.44", "Ge46": "O72 1.81, Ge39 2.43, Ge40 2.44, Ge37 2.45"}, "hirshfeld_charges_e": {"Ge39": 0.0, "Ge46": 0.16}, "gap_eV": {"r²SCAN+rVV10": 1.48, "HSE06-D3(BJ)": 1.82}, "band_edges_from_the_vacuum_eV": {"r²SCAN+rVV10": {"highest_filled": -4.75, "lowest_empty": -3.27}, "HSE06-D3(BJ)": {"highest_filled": -4.94, "lowest_empty": -3.12}}, "dipole_e_Å": -0.05}, {"state": "the arriving gas", "is": "a molecule of H₂O", "lengths_Å": {"O74–H75": 0.96}, "stiff_vibrations_per_cm": [1629, 3778, 3882], "bonded_neighbours_Å": {"O74": "H75 0.96, H76 0.96", "H75": "O74 0.96"}, "hirshfeld_charges_e": {"O74": -0.31, "H75": 0.15}, "homo_lumo_gap_eV": {"r²SCAN+rVV10": 7.19, "HSE06-D3(BJ)": 7.95}}, {"state": "the adsorbed complex", "is": "a minimum off the path, the lowest that was found with the gas whole, which may lie at another site", "energy_eV": -0.4, "lengths_Å": {"O74–H75": 0.97, "O74–H73": 1.8, "H75–H65": 1.87}, "stiff_vibrations_per_cm": [1625, 2001, 2071, 3449, 3685, 3764], "bonded_neighbours_Å": {"H65": "Ge48 1.56", "H73": "O72 0.98", "O74": "H76 0.97, H75 0.97", "H75": "O74 0.97"}, "hirshfeld_charges_e": {"H65": -0.06, "H73": 0.1, "O74": -0.24, "H75": 0.13}, "gap_eV": {"r²SCAN+rVV10": 1.48, "HSE06-D3(BJ)": 1.81}, "dipole_e_Å": -0.2}, {"state": "the path's start", "is": "a minimum", "energy_eV": -0.35, "lengths_Å": {"Ge46–O74": 3.81, "Ge39–H75": 4.57, "O74–H75": 0.96, "Ge46–Ge39": 2.44}}, {"state": "the saddle", "is": "a saddle", "energy_eV": 1.67, "lengths_Å": {"Ge46–O74": 1.89, "Ge39–H75": 1.72, "O74–H75": 1.26, "Ge46–Ge39": 3.4}, "angles_deg": {"H75–O74–Ge46": 86, "Ge39–Ge46–O74": 61, "O74–H75–Ge39": 173, "Ge46–Ge39–H75": 34}, "imaginary_wavenumber_per_cm": 824, "stiff_vibrations_per_cm": [1330, 2039, 2059, 3704, 3709], "bonded_neighbours_Å": {"Ge39": "H75 1.72, Ge30 2.41, Ge48 2.42, Ge54 2.42", "Ge46": "O72 1.80, O74 1.89, Ge37 2.43, Ge40 2.45", "O74": "H76 0.97, H75 1.26, Ge46 1.89", "H75": "O74 1.26, Ge39 1.72"}, "hirshfeld_charges_e": {"Ge39": -0.06, "Ge46": 0.29, "O74": -0.2, "H75": 0.01}, "gap_eV": {"r²SCAN+rVV10": 1.43, "HSE06-D3(BJ)": 1.76}, "dipole_e_Å": -0.01}, {"state": "the path's end", "is": "a minimum", "energy_eV": 0.6, "lengths_Å": {"Ge46–O74": 1.8, "Ge39–H75": 1.54, "O74–H75": 2.41, "Ge46–Ge39": 3.42}, "stiff_vibrations_per_cm": [2031, 2088, 2092, 3759, 3800], "bonded_neighbours_Å": {"Ge39": "H75 1.54, Ge30 2.40, Ge54 2.41, Ge48 2.41", "Ge46": "O74 1.80, O72 1.81, Ge37 2.47, Ge40 2.47", "O74": "H76 0.97, Ge46 1.80", "H75": "Ge39 1.54"}, "hirshfeld_charges_e": {"Ge39": 0.06, "Ge46": 0.3, "O74": -0.29, "H75": -0.08}, "gap_eV": {"r²SCAN+rVV10": 1.55, "HSE06-D3(BJ)": 1.88}, "dipole_e_Å": -0.08}]}, "structures": {"about": "Positions in Å of the reacting groups and the atoms that hold them, with the vacuum along +z. The minima and saddles are r²SCAN+rVV10's. The slab is periodic in its plane, so two bonded atoms may be printed a cell apart.", "the path's start": "Ge30 4.00 4.62 11.63; Ge37 1.98 8.08 14.07; Ge39 4.00 4.59 14.08; Ge40 6.03 8.09 14.02; Ge46 4.03 6.93 14.78; Ge48 6.01 3.46 14.85; Ge54 2.00 3.44 14.86; O72 4.12 6.86 16.61; O74 1.82 5.75 17.65; H75 2.06 5.00 18.20; H76 2.67 6.15 17.38", "the saddle": "Ge30 4.00 4.62 11.60; Ge37 1.93 8.16 14.12; Ge39 4.02 4.68 14.01; Ge40 6.07 8.12 14.13; Ge46 3.98 7.79 15.37; Ge48 5.95 3.44 14.78; Ge54 2.09 3.44 14.78; O72 4.03 8.82 16.84; O74 3.73 6.28 16.49; H75 3.95 5.60 15.46; H76 4.43 6.24 17.17", "the path's end": "Ge30 4.00 4.53 11.50; Ge37 1.99 8.17 14.16; Ge39 4.01 4.55 13.90; Ge40 6.03 8.17 14.16; Ge46 4.01 7.59 15.46; Ge48 6.00 3.55 14.83; Ge54 2.01 3.55 14.83; O72 4.00 8.62 16.95; O74 3.98 6.06 16.40; H75 4.02 6.08 14.00; H76 4.02 6.32 17.33"}, "run_times": ["relaxations with the learned potential PET-MAD and D3(BJ) (73 atoms): 31 s on 8 vCPUs (Intel Xeon).", "search for the step's paths with the learned potential PET-MAD and D3(BJ) (76 atoms): 1,375 s on 16 vCPUs (Intel Xeon).", "starts for a second search with the learned potential PET-MAD and D3(BJ) (76 atoms): 232 s on 8 vCPUs (AMD EPYC).", "searches for saddles and their ends with a learned potential, and not DFT (76 atoms): 49 s on one shared H100.", "search for the lowest product with the learned potential PET-MAD and D3(BJ) (76 atoms): 354 s on 16 vCPUs (AMD EPYC).", "first guesses at the step's saddles with the learned potential PET-MAD and D3(BJ) (76 atoms): 210 s on 16 vCPUs (AMD EPYC).", "relaxations with a learned potential, and not DFT (76 atoms): 56 s on one shared H100.", "checks of the proposed structures with the learned potential PET-MAD and D3(BJ) (76 atoms): 13 s on 8 vCPUs (Intel Xeon).", "single points of a molecule or a capped cluster in HSE06-D3(BJ), ωB97M-V, r²SCAN+rVV10, in a triple-zeta basis, in PySCF, 4 runs (24 to 27 atoms): 279 to 383 s each on 16 vCPUs (AMD EPYC).", "single points of a molecule or a capped cluster in HSE06-D3(BJ), ωB97M-V, r²SCAN+rVV10, in a triple-zeta basis, in PySCF (3 atoms): 12 s on 8 vCPUs (AMD EPYC)."]}